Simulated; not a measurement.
{"formula": "Ba2LaTaO6", "space_group": "R-3", "property": "elastic stiffness", "method": {"name": "r²SCAN, from the stresses under small strains with the atoms relaxed, at 0 K", "program": "dft", "known_error": "In our tests of r²SCAN on semiconductors and insulators without moments, the bulk modulus was typically 6% from the measured one (167 crystals), and the shear modulus 4%, mostly too high (57)."}, "notes": ["The values leave out spin–orbit coupling.", "The remaining notes are on the crystal's structure and ground state.", "In a wide-gap oxide of Ti, V, Nb, Ta, Mo or W, the gap in r²SCAN is typically 0 to 15% below the measured edge of absorption, by our tests."], "caution": "Some of these results are doubtful; see the notes after them.", "values": {"bulk_modulus_GPa": null, "shear_modulus_GPa": null, "young_modulus_GPa": null, "poisson_ratio": null, "elastically_stable": null, "elastic_constants_GPa": null, "density_g_per_cm3": 7.08}, "structure": {"cell": {"a": 6.156, "c": 14.806}, "sites": [["Ba", "6c", 0, 0, 0.2525], ["La", "3a", 0, 0, 0], ["Ta", "3b", 0, 0, 0.5], ["O", "18f", 0.034, 0.4571, 0.2444]], "relaxed_in": "r²SCAN", "starting_structure": "a calculated one from the Materials Project"}, "ground_state": {"method": "r²SCAN", "program": "dft", "energy_above_hull_meV_per_atom": 0, "magnetic_order": "none"}, "notes_on_the_results": {"notes": ["A strain of about 1% moves atoms by up to 0.23 Å, too far for the stresses to be taken as linear in it, so there are no reliable elastic constants. The crystal is very soft along that motion, or unstable. Atoms of the site O move furthest, one of them roughly along [011], under the strain ε₁ = −1% (x along a and y in the plane of a and b).", "A linear fit to the stresses all the same gives, in GPa, C₁₁ = 148, C₁₂ = 137, C₁₃ = 108, C₃₃ = 165, C₄₄ = 32.0, C₁₄ = −5.7, C₁₅ = 30.1 (atoms relaxed under strains of about 1%, x along a and y in the plane of a and b). By those the crystal would be mechanically unstable. These numbers may be far off, and don't count as results."]}, "run_times": {"this_property": ["r²SCAN relaxation in a fixed cell for the elastic constants, 4 runs (10 atoms, 5×5×5 k-mesh): from 11 s (5 steps) to 18 s (6 steps) on 16 vCPUs (AMD EPYC), summing to 58 s."]}}